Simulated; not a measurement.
{"material": "WSSe (Se–W–S from the bottom) on WSSe (S–W–Se from the bottom), parallel, under a vertical pressure of 1 GPa", "series": ["WSSe (Se–W–S from the bottom) on WSSe (S–W–Se from the bottom), parallel: the vertical pressure changes"], "method": "Plane-wave PAW DFT in VASP, with static nuclei and a dipole correction, for a free-standing stack. It's relaxed in r²SCAN+rVV10 at 380 eV and 12×12 k-points, and again in each of rev-vdW-DF2, optB86b-vdW and LDA, on that method's own lattice. The lattice is the lone layer's. HSE06-D3(BJ) gives single points on the r²SCAN+rVV10 structures, at 350 eV and 9×9 k-points. Levels are generalised Kohn–Sham ones, on the mesh and the lines of symmetry, or for HSE06 on its mesh and at the main method's edges and valleys. Spin–orbit coupling is left out unless it's named, and starts with spin were tried in r²SCAN+rVV10. Each layer's type of structure is assumed, and it may never have been made in that form. The whole upper layer is shifted along the cell's long diagonal, and at each shift only its mean place in the plane is held. Each stacking keeps its symmetry, which in the hollows is threefold. Barriers and stresses are read from a Fourier series through those energies and slopes. The pressure is a constant force on the outermost atoms, whose work the energies include. Real bilayers switch by moving their walls, so the barrier gives no coercive field. The FFT grids are set by hand, so that compared runs share them, and VASP warns wherever one is under its accurate size.", "definitions": "In the eclipsed stacking the facing anions lie over each other, and the hollow ones are a third and two thirds of the cell's long diagonal from it. A stacking's letters are its planes' sites from the bottom, with capitals for the anions and a space between layers. Two layers are parallel if the sites run the same way from the first plane of each to its second. The binding energy is against the layers alone on the same lattice, per area of one interface, and a spacing is between the facing planes of atoms. The potential's step is the electrostatic potential in the vacuum above less that below, and so is positive where the dipole points up. An electron's vacuum level is that much higher below than above. The polarisation is the dipole per area, which is ε₀ times the step. The moved electrons are those that cross the middle of a gap as the layers are put together.", "known_errors": ["Against measurements, r²SCAN+rVV10's mean absolute error, as a share of their mean, is 16% for the steps of BN's and four dichalcogenides' parallel stacks of 2 to 6 layers (chiefly Wang et al., arXiv:2108.07659, and Cao et al., arXiv:2407.20303; 14 values, mostly too low; 18% in changes between like cases, with 13 of 16 the right way; mark met); 2.8% for a BN bilayer's steps up to 1.7 GPa (arXiv:2609.30491; 5 values, mostly too high; 13% in changes between like cases, with 10 of 10 the right way; mark met); 6% for the splittings at K between the layers of WSe₂ (2 values; 36% in changes between like cases, with 1 of 1 the right way; mark met); 7% for bilayers' shear modes (10 values, mostly too low; 29% in changes between like cases, with 4 of 4 the right way; mark met); 6% for their breathing modes (7 values, mostly too low; 48% in changes between like cases, with 5 of 5 the right way; mark met); 51% for a shear wall's width in WS₂ (Weston et al., arXiv:1911.12664, who don't define it; 1 value, too high; mark missed); 0.3% for hexagonal layers' lattice constants, against their bulk crystals' (11 values, mostly too high; 2.2% in changes between like cases, with 53 of 53 the right way; mark met); 1.6% for the distances between layers' middles, against their bulk crystals' (13 values, mostly too high; 3.4% in changes between like cases, with 67 of 67 the right way; mark met). The marks are our own, and were set beforehand.", "Barriers and binding energies weren't checked against measurements. In an early sample of these bilayers, the bridge's energy differs from the RPA's by 6% (40 cases, and 30% at worst) in r²SCAN+rVV10, and by 77% (40 cases, mostly above, and 124% at worst) in HSE06-D3(BJ). Neither the RPA nor HSE06-D3(BJ) has its own spacings, on which that energy depends steeply.", "The LDA has no long-range dispersion. Its binding energies in an early sample of bilayers differ from r²SCAN+rVV10's by 34% (144 cases, mostly below, and 50% at worst).", "In an early sample, Quantum ESPRESSO differs from VASP by 7% (47 cases, mostly below, and at worst −9.9 against +1.9 mV) in the step, and 11% (56 cases, mostly below, and 18% at worst) in the bridge's energy. Each such percentage is the sum of the differences' sizes over the sum of the values'. A later case can differ by more than the sample's worst.", "A Janus layer's own step differs between the codes through Quantum ESPRESSO's potentials, which were made for PBE. In one MoSSe layer its step is 11% under VASP's with PseudoDojo's and 5% over with SG15's, while harder potentials move VASP's by under 2%.", "Band edges and gaps weren't checked against measurements. These methods' gaps, HSE06's included, are usually under a free layer's quasiparticle gap."], "layers_from_the_bottom": [{"layer": "WSSe (S–W–Se from the bottom)", "structure": "trigonal prismatic (H)", "r²SCAN+rVV10": {"own_lattice_constant_A": 3.237, "strain_percent": 0.0, "size_of_its_own_step_V": 0.716}}, {"layer": "WSSe (Se–W–S from the bottom)", "structure": "trigonal prismatic (H)", "r²SCAN+rVV10": {"own_lattice_constant_A": 3.237, "strain_percent": 0.0, "size_of_its_own_step_V": 0.716}}], "symmetry": "The two hollow stackings are each other's mirror images, with the same energy and opposite dipoles. So only the first is listed, and the bridge and the eclipsed stacking have no vertical dipole.", "lattice_constant_A": {"r²SCAN+rVV10": 3.237, "rev-vdW-DF2": 3.234, "optB86b-vdW": 3.232, "LDA": 3.191}, "stackings": {"first hollow": {"sites": "AbA BcB", "spacing_A": {"r²SCAN+rVV10": 3.204, "rev-vdW-DF2": 3.114, "optB86b-vdW": 3.125, "LDA": 3.018}, "potential's_step_mV": {"r²SCAN+rVV10": -47.0, "rev-vdW-DF2": -51.4, "optB86b-vdW": -49.0, "LDA": -63.0, "HSE06-D3(BJ)": -45.0}, "upward_force_left_on_the_upper_layer_eV_per_A_per_cell": {"HSE06-D3(BJ)": -0.182}, "electrons_moved_up_1e12_per_cm2": {"r²SCAN+rVV10": [1.43]}, "rise_of_the_mean_potential_at_the_atoms_between_the_layers_mV": {"r²SCAN+rVV10": -45.2, "rev-vdW-DF2": -48.7, "rev-vdW-DF2 with spin–orbit coupling": -48.0, "optB86b-vdW": -46.5, "LDA": -59.0, "HSE06": -43.4}, "shear_mode_of_rigid_layers_per_cm": {"r²SCAN+rVV10": 16.8, "rev-vdW-DF2": 18.1, "optB86b-vdW": 17.8, "LDA": 19.9}, "breathing_mode_of_rigid_layers_per_cm": {"r²SCAN+rVV10": 31.0, "rev-vdW-DF2": 32.0, "optB86b-vdW": 31.6, "LDA": 32.2}, "gap_eV": {"r²SCAN+rVV10": 1.553, "rev-vdW-DF2": 1.379, "rev-vdW-DF2 with spin–orbit coupling": 1.219, "optB86b-vdW": 1.398, "LDA": 1.358, "HSE06": 1.963}, "valence_and_conduction_edges_against_the_vacuum_above_eV": {"r²SCAN+rVV10": [-5.815, -4.262], "rev-vdW-DF2": [-5.864, -4.484], "rev-vdW-DF2 with spin–orbit coupling": [-5.794, -4.575], "optB86b-vdW": [-5.824, -4.427], "LDA": [-5.86, -4.503], "HSE06": [-6.022, -4.059]}, "their_places": {"r²SCAN+rVV10": ["Γ, with 45% and 55% on the layers from the bottom", "0.55 of the way from Γ to K, with 58% and 42% on the layers from the bottom"], "rev-vdW-DF2 with spin–orbit coupling": ["K, with 2% and 98% on the layers from the bottom", "0.55 of the way from Γ to K, with 60% and 40% on the layers from the bottom"], "HSE06": ["Γ, with 45% and 55% on the layers from the bottom", "K, with 100% and 0% on the layers from the bottom"]}, "splitting_of_the_top_two_filled_levels_at_K_meV": {"r²SCAN+rVV10": 59.0, "rev-vdW-DF2": 67.0, "rev-vdW-DF2 with spin–orbit coupling": 69.0, "optB86b-vdW": 63.0, "LDA": 84.0, "HSE06": 57.0}}, "bridge": {"sites": "midway between the hollows", "energy_over_the_first_hollow_meV_per_cell": {"r²SCAN+rVV10": 18.14, "LDA": 23.28, "HSE06-D3(BJ)": 31.95}, "spacing_A": {"r²SCAN+rVV10": 3.297, "LDA": 3.143}, "upward_force_left_on_the_upper_layer_eV_per_A_per_cell": {"HSE06-D3(BJ)": -0.169}}, "eclipsed": {"sites": "AbA AbA", "energy_over_the_first_hollow_meV_per_cell": {"r²SCAN+rVV10": 92.73, "optB86b-vdW": 94.82, "LDA": 96.78, "HSE06-D3(BJ)": 159.14}, "spacing_A": {"r²SCAN+rVV10": 3.731, "rev-vdW-DF2": 3.664, "optB86b-vdW": 3.668, "LDA": 3.651}, "upward_force_left_on_the_upper_layer_eV_per_A_per_cell": {"HSE06-D3(BJ)": -0.141}}}, "sliding_between_the_hollows": {"change_in_the_step_from_the_first_to_the_second_mV": {"r²SCAN+rVV10": 94.1, "rev-vdW-DF2": 102.9, "optB86b-vdW": 98.1, "LDA": 126.1, "HSE06-D3(BJ)": 89.9}, "half_the_change_in_polarisation_pC_per_m": {"r²SCAN+rVV10": 0.416, "rev-vdW-DF2": 0.455, "optB86b-vdW": 0.434, "LDA": 0.558, "HSE06-D3(BJ)": 0.398}, "methods_agree_on_that_change's_sign": "yes", "barrier_from_the_lower_hollow_meV_per_cell": {"r²SCAN+rVV10": 18.14, "LDA": 23.28}, "barrier_from_the_lower_hollow_meV_per_A2": {"r²SCAN+rVV10": 2.0, "LDA": 2.64}, "largest_shear_stress_out_of_the_lower_hollow_MPa": {"r²SCAN+rVV10": 537.0, "optB86b-vdW": 594.0, "LDA": 728.0}}, "lone_wall_between_opposite_domains": {"model": "These are worked out from each method's sliding curve and the layer's stiffness, by the continuum Frenkel–Kontorova model of two flat sheets that share the strain, and not from a cell with a wall in it. A shear wall runs along the slip, and a tensile one across it. The width is the slip over its steepest gradient.", "layer's_C11_and_C12_N_per_m": {"r²SCAN+rVV10": [145.4, 30.0], "rev-vdW-DF2": [137.3, 26.4], "optB86b-vdW": [138.3, 26.7], "LDA": [145.8, 27.4]}, "shear_wall's_energy_eV_per_nm": {"r²SCAN+rVV10": 1.054, "rev-vdW-DF2": 1.102, "optB86b-vdW": 1.089, "LDA": 1.221}, "shear_wall's_width_nm": {"r²SCAN+rVV10": 3.96, "rev-vdW-DF2": 3.65, "optB86b-vdW": 3.71, "LDA": 3.45}, "tensile_wall's_energy_eV_per_nm": {"r²SCAN+rVV10": 1.673, "rev-vdW-DF2": 1.734, "optB86b-vdW": 1.714, "LDA": 1.916}, "tensile_wall's_width_nm": {"r²SCAN+rVV10": 6.29, "rev-vdW-DF2": 5.75, "optB86b-vdW": 5.85, "LDA": 5.41}}, "r²SCAN+rVV10_along_the_long_diagonal": {"shift_from_the_eclipsed_stacking_A": [0.0, 0.934, 1.869, 2.336, 2.803], "energy_meV_per_cell": [92.73, 55.91, 0.0, 10.2, 18.14], "spacing_A": [3.731, 3.508, 3.204, 3.256, 3.297], "potential's_step_mV": [0.0, -8.2, -47.0, -30.6, 0.0]}, "r²SCAN+rVV10_structure_in_the_first_hollow": {"cell_A": [[2.803, -1.6183, 0.0], [2.803, 1.6183, 0.0], [0.0, 0.0, 24.0]], "fractional_positions": {"S": "0.0000 0.0000 0.2988; 0.3333 0.3333 0.7012", "W": "0.3333 0.3333 0.3625; 0.6667 0.6667 0.6375", "Se": "0.0000 0.0000 0.4333; 0.3333 0.3333 0.5668"}}, "run_times": ["r²SCAN+rVV10 relaxation in VASP, 7 runs (3 to 6 atoms): 49 to 211 s each on 8 vCPUs (AMD EPYC, Intel Xeon).", "r²SCAN+rVV10 relaxation in VASP, 4 runs (6 atoms): 199 to 464 s each on 16 vCPUs (AMD EPYC, Intel Xeon).", "r²SCAN+rVV10 single point and bands in VASP (6 atoms): 136 s on 16 vCPUs (AMD EPYC).", "r²SCAN+rVV10 single points in VASP (6 atoms): 473 s on 8 vCPUs (AMD EPYC).", "rev-vdW-DF2 relaxation in VASP, 9 runs (3 to 6 atoms): 37 to 311 s each on 8 vCPUs (AMD EPYC, Intel Xeon).", "rev-vdW-DF2 single point and bands in VASP (6 atoms): 112 s on 8 vCPUs (AMD EPYC).", "rev-vdW-DF2 single point and bands with spin–orbit coupling in VASP (6 atoms): 250 s on 16 vCPUs (AMD EPYC).", "rev-vdW-DF2 single points in VASP (6 atoms): 206 s on 8 vCPUs (AMD EPYC).", "optB86b-vdW relaxation in VASP, 9 runs (3 to 6 atoms): 33 to 235 s each on 8 vCPUs (AMD EPYC, Intel Xeon).", "optB86b-vdW single point and bands in VASP (6 atoms): 116 s on 8 vCPUs (AMD EPYC).", "optB86b-vdW single points in VASP (6 atoms): 232 s on 8 vCPUs (AMD EPYC).", "LDA relaxation in VASP, 9 runs (3 to 6 atoms): 24 to 351 s each on 8 vCPUs (AMD EPYC, Intel Xeon).", "LDA single point and bands in VASP (6 atoms): 102 s on 8 vCPUs (AMD EPYC).", "LDA single points in VASP (6 atoms): 133 s on 8 vCPUs (Intel Xeon).", "HSE06-D3(BJ) single point in VASP, 3 runs (6 atoms): 671 to 1,783 s each on 32 vCPUs (AMD EPYC).", "r²SCAN+rVV10 single points with spin in VASP (6 atoms): 303 s on 8 vCPUs (AMD EPYC).", "r²SCAN+rVV10 single points of the layers, together and alone, in VASP (6 atoms): 231 s on 8 vCPUs (AMD EPYC)."]}